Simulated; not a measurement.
{"material": "amorphous Al₇₂La₂₈ oxide", "nominal_atomic_percent": {"Al": 28.8, "La": 11.2, "O": 60.0}, "how_its_cells_were_made": "The learned potential PET-MAD-S 1.6 cooled 6 melts of about 100 atoms (starting temperature 3600 to 3700 K) at 80 to 82 K/ps, with its pressure corrected to DFT's, to 45% of their starting temperature, and then to 300 K in a few ps. VASP, in r²SCAN+rVV10 without spin, then relaxed each glass's atoms and volume at 0 K. Springs kept the hot anions from pairing. So fast a quench leaves more disorder than a real glass has, and the composition may really crystallise or unmix.", "cell": "Number 6 of 6. One cell's values scatter about the glass's.", "atoms_in_the_cell": {"Al": 29, "La": 11, "O": 60}, "structure": {"method": "A learned potential's quench, last relaxed in r²SCAN+rVV10 by our DFT code.", "cubic_cell_side_angstrom": 10.776, "positions_angstrom": {"Al": [[4.97, 10.53, 6.01], [1.97, 0.21, 2.43], [2.88, 8.74, 4.68], [0.07, 1.17, 7.69], [10.69, 1.37, 0.02], [7.37, 7.12, 10.38], [5.17, 2.98, 6.54], [4.51, 5.45, 8.37], [6.13, 4.12, 3.78], [0.38, 7.2, 5.74], [1.85, 6.67, 2.31], [3.53, 9.06, 1.54], [6.35, 9.38, 0.17], [10.34, 3.96, 9.13], [7.02, 10.0, 3.73], [1.18, 1.39, 5.23], [5.88, 8.08, 8.03], [6.74, 3.47, 8.83], [10.48, 6.37, 0.05], [7.25, 6.67, 2.71], [2.37, 10.59, 9.87], [0.45, 3.93, 6.04], [5.36, 0.53, 8.86], [9.66, 9.15, 0.5], [9.1, 4.32, 3.91], [1.9, 9.97, 6.99], [8.2, 1.09, 10.02], [0.08, 9.03, 3.67], [5.88, 7.76, 4.75]], "La": [[1.69, 7.18, 8.58], [4.42, 5.43, 0.81], [3.4, 5.37, 5.14], [8.11, 4.06, 0.93], [8.2, 5.8, 7.21], [8.04, 1.94, 6.13], [8.9, 9.19, 6.91], [4.99, 1.57, 1.44], [9.31, 1.06, 2.86], [1.53, 3.42, 2.11], [2.69, 2.97, 9.14]], "O": [[6.73, 7.66, 6.32], [7.63, 7.58, 8.6], [3.06, 7.42, 1.26], [3.16, 5.46, 9.48], [7.66, 3.29, 4.12], [5.66, 9.61, 4.74], [3.44, 3.29, 0.47], [0.26, 5.54, 9.37], [5.6, 1.36, 5.9], [4.12, 7.52, 4.63], [5.52, 9.94, 7.66], [1.75, 8.28, 6.16], [5.88, 3.76, 2.07], [0.02, 8.05, 10.5], [0.33, 3.14, 10.49], [6.14, 5.93, 3.97], [5.94, 5.0, 9.33], [2.45, 9.41, 8.6], [4.9, 3.65, 4.88], [9.04, 1.94, 0.62], [1.51, 3.1, 4.86], [2.84, 5.3, 2.85], [0.11, 10.15, 7.31], [6.75, 3.8, 6.98], [6.57, 6.38, 1.12], [7.11, 8.24, 3.41], [4.51, 6.98, 7.61], [2.96, 9.6, 3.11], [1.07, 0.96, 9.42], [8.24, 10.63, 4.88], [0.85, 10.77, 4.03], [6.94, 2.5, 10.29], [8.78, 6.06, 10.71], [5.08, 9.75, 1.27], [10.02, 3.33, 2.84], [7.94, 8.64, 0.47], [9.6, 4.48, 5.58], [10.06, 9.43, 2.21], [3.87, 0.74, 9.77], [0.61, 5.83, 1.44], [9.01, 1.27, 8.32], [0.43, 3.25, 7.74], [1.19, 5.6, 6.02], [3.29, 10.1, 5.81], [5.71, 8.07, 9.92], [0.65, 1.14, 1.61], [3.95, 4.13, 7.28], [3.05, 1.57, 2.68], [10.32, 1.7, 5.87], [1.82, 1.06, 6.86], [8.59, 4.02, 8.87], [7.07, 0.43, 2.46], [1.35, 7.7, 3.7], [10.16, 7.18, 7.22], [2.34, 10.13, 0.77], [9.96, 8.26, 4.94], [8.63, 5.65, 2.92], [9.6, 10.66, 10.43], [5.42, 2.2, 8.27], [6.7, 0.02, 9.94]]}}, "density": {"method": "The volume that VASP's r²SCAN+rVV10 gave after the learned potential's quench.", "known_error": "It was 4% from the measured density (root mean square) in 45 oxide glasses and dense films.", "g_per_cm3": 4.34}, "thermal_conductivity": {"method": "Calculated by the harmonic theory of Allen and Feldman, in r²SCAN+rVV10 without spin, by our plane-wave PAW DFT code. That relaxed the cell's atoms again at its volume, to 0.003 eV/Å, and found its force constants by perturbation theory, at 500 eV and Γ. They were interpolated to 4×4×4 wavevectors, with the long-ranged forces of the Born charges. A mode's diffusivity sums its couplings to the others by the heat flux, and we gave that sum's delta function a Gaussian's standard deviation of 1.3 meV, which is four spacings of the lower half of the modes. The modes have Bose–Einstein statistics, and the structure is frozen at every temperature. Anharmonicity, the long free paths of sound waves, any electrons' heat and a film's interfaces are left out.", "known_error": "It usually reads low, and it failed its check on films. For about 55 bulk oxide glasses at room temperature, it gave a median 0.8 of the measured value, and 0.65 to 1.1 for eight in ten. About a quarter of those were measured as diffusivities, which we multiplied by our own heat capacities. For 19 oxide and nitride films the median was 0.8 too, but that range was 0.5 to 1.6, and it predicted the changes between one laboratory's films no better than assuming none. In–Zn and In–Ga–Zn oxides read 0.45 to 0.75, and no oxide of Hf or Zr could be checked. Other temperatures are nearly unchecked, and the cold values can be much lower still, as Si₃N₄'s was at 100 K.", "cautions": ["Some of these results are doubtful; see the notes after them."], "at_300_k_w_per_m_k": 0.982, "along_x_y_and_z_at_300_k_w_per_m_k": [0.928, 1.03, 0.988], "by_temperature_w_per_m_k": {"100 K": 0.422, "150 K": 0.626, "200 K": 0.783, "250 K": 0.898, "300 K": 0.982, "400 K": 1.09, "500 K": 1.15, "600 K": 1.19}, "notes_on_the_results": {"cautions": ["In this cell, some interpolated modes away from Γ are imaginary, and are left out."]}}, "dielectric_response": {"method": "Perturbation theory in r²SCAN+rVV10 by our DFT code, on a shifted 2×2×2 mesh, with the ions' part from the harmonic modes at Γ. One soft mode can dominate that part in a cell.", "known_error": "These weren't themselves checked against measurements. In 356 oxide cells both constants were a median 2% above those of a method in VASP, whose static constant erred by about 25% against measured oxides. That one was 1.6 to 1.8 times too high for five of nine films with much La or Zr, and only 0.4 to 0.6 of the four highest measured constants, those of Nb₂O₅, SrTa₂O₆, LaLuO₃ and a bismuth borate.", "electronic_dielectric_constant": 3.28, "static_dielectric_constant": 14.7, "mean_born_charges_e": {"Al": 2.72, "La": 3.96, "O": -2.04}}, "run_times": ["r²SCAN+rVV10 relaxation, perturbation theory with a field and Allen–Feldman sums in our DFT code (100 atoms): 433 s on 16 vCPUs (AMD EPYC)."]}